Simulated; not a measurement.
{"step": "Al(iPr-amd)(CH3)* → Al(iPr-amd)* + CH3*", "abbreviations": {"iPr-amd": "N,N'-diisopropylacetamidinate, C8H17N2"}, "face": "CoAl(110)", "about": "Part of a network of reactions for the thermal atomic layer deposition of CoAl on itself. The slab was cut from the crystal at rev-vdW-DF2's lattice (a = 2.839 Å), and is 6.2 Å thick, with its lowest 50% of atoms held and Al and Co outermost. It's the face that NiAl and RhAl have lowest in rev-vdW-DF2, and its surface energy is 5% above that of CoAl's own lowest, (210), at the middle of the film's range of chemical potentials. In rev-vdW-DF2's tests of this slab with Cl, CO and an adatom, a finer k-mesh than the energies' moved an energy of adsorption by up to 0.02 eV (0.8%), a wider cell (where the site was the same) by 0.006 eV (0.3%), and more held layers by 0.04 eV (1.9%), where the percentages are of those energies' mean size. The clean slab has no moment in rev-vdW-DF2, but r²SCAN+rVV10 has a magnetic state that is 41 meV an atom lower, which isn't used.", "method": "Plane-wave PAW DFT in our DFT code. rev-vdW-DF2 made the structures and vibrations, from starts that learned potentials proposed, and r²SCAN+rVV10, optB88-vdW and RPBE are single points on those structures. optB88-vdW is close kin to rev-vdW-DF2, so their agreement shows little, and RPBE has no dispersion, so it binds large fragments too weakly. A star marks what is adsorbed. Each fragment is alone in its cell on a clean face, where a film that grows is crowded and rough. Energies are electronic, with no zero-point energy unless they say so. The slab is Al56Co56, with its lowest 56 atoms held, in a cell of 1.60 nm² by 25 Å, with a dipole correction. Its k-mesh is 2×2 shifted for structures and 2×2 shifted for energies, which are extrapolated from a Gaussian smearing of 0.2 eV. Each energy had a search for lower electronic states. rev-vdW-DF2's also tested for a magnet, and the other methods have spin only where it found one. Wavenumbers are with the slab held still, so by the reduced mass the stretch of a bond to one of its atoms is too low, by up to about half where that atom is much the lighter. Reactants and products are each at their lowest found, and apart, from runs that aren't among those timed here. Atoms count as bonded within 1.22 times the sum of their covalent radii plus 0.1 Å, and hollows of different stacking aren't told apart.", "search": "The learned potential PET-MAD began 18 scans and 40 guesses with the bonds half made, and refined the lowest, which it also tried at 24 other places. Another learned potential climbed from 32 copies of the lowest tops. DFT tried 3 of the lowest paths, and a lower one may exist. Moves between sites and conformers are taken to be faster than the step. One calculator jumped between all these structures, which is the likely cause of any warning on its trajectory's energy.", "known_errors": ["Against 15 barriers of small molecules on Ru, Rh, Ir and NiAl, derived from measurements (three are those of functionals that match molecular beams, one of them RPBE), the mean absolute error was 0.41 eV (46% of the mean size) in rev-vdW-DF2, 0.50 (55%) in r²SCAN+rVV10, 0.35 (39%) in optB88-vdW and 0.16 (18%) in RPBE. On average rev-vdW-DF2 put the 7 from the gas 0.56 eV (77%) too low, the 5 splittings on the surface 0.29 eV (31%) too low and the 3 recombinations 0.28 eV (22%) too high. In rev-vdW-DF2, 29 differences between them of over 0.2 eV (0.87 on average) were 58% off, and 86% had the right sign. So rev-vdW-DF2 missed our pass mark (0.2 eV and 25%, with differences under 50% off and 85% right in sign). RPBE met it. Trends between faces are barely tested. No measured case had a halogen, a precursor or a large ligand, or was on Mo or a silicide.", "In all 26 whole reactions that were checked against tabulated enthalpies (of metal halides, carbonyls and RuO₄), all four methods put the way from the gaseous precursor to the film too far uphill, by a mean 1.6 to 1.9 eV a molecule (47% to 57% of the mean size). Their spread doesn't show this error, and how it's shared among the steps is unknown.", "A random 162 steps were searched again on PET-MAD alone, about three times as hard and from another seed. In rev-vdW-DF2 its top was over 0.1 eV lower (about 14% of a typical barrier) in 24, and that much higher in 11. Only 10 of the lower ones were converged saddles that lead to the products, and those were at most 0.5 eV lower.", "As a test of the program alone, VASP made r²SCAN+rVV10 single points on the same structures for 1099 steps of smaller fragments without spin. Its barriers differed from our DFT code's by a mean 0.004 eV (0.6% of their mean size), and by at most 0.03."], "outcome": "On the lowest proposed path DFT found no saddle, and its start relaxed straight to the products. The top is no stationary point: DFT relaxed it with its reacting coordinates held where PET-MAD's path was highest, and with springs on any other bond within the adsorbate that was about to part.", "top_above_the_reactants_eV": {"r²SCAN+rVV10": 0.0, "optB88-vdW": 0.19}, "reaction_energy_eV": {"rev-vdW-DF2": -0.49, "r²SCAN+rVV10": -0.69, "optB88-vdW": -0.34, "RPBE": -0.72, "range": "0.38 eV, 68% of their mean size (0.35 eV without RPBE)", "signs": "agree"}, "rates": {"about": "By transition-state theory, at kT/h over the highest in free energy of the top and the two sides, with no tunnelling, diffusion or count of equivalent paths. Where two fragments meet, a constant is per site, and is to be multiplied by both coverages. The adsorbate's atoms vibrate harmonically on a rigid slab, with imaginary modes and those under 50 cm⁻¹ raised to that, which understates the entropy of what is loosely bound.", "°C": [200, 300, 400], "forward": {"rev-vdW-DF2_zero_point_change_to_the_top_eV": 0.0, "rev-vdW-DF2_prefactor_over_the_top_at_300_°C_per_s": "4.0e+12", "log10_rate_constant_per_s": {"rev-vdW-DF2": [11.3, 11.5, 11.7], "r²SCAN+rVV10": [12.5, 12.6, 12.6], "optB88-vdW": [10.6, 10.9, 11.2], "RPBE": [13.0, 13.1, 13.1], "range": [2.4, 2.2, 1.9], "range_without_RPBE": [1.9, 1.7, 1.4]}}, "backward": {"rev-vdW-DF2_zero_point_change_to_the_top_eV": 0.05, "rev-vdW-DF2_prefactor_over_the_top_at_300_°C_per_s": "7.6e+11", "log10_rate_constant_per_s": {"rev-vdW-DF2": [4.9, 6.1, 6.9], "r²SCAN+rVV10": [4.0, 5.3, 6.3], "optB88-vdW": [5.8, 6.8, 7.6], "RPBE": [4.1, 5.6, 6.6], "range": [1.8, 1.5, 1.3], "range_without_RPBE": [1.8, 1.5, 1.3]}}}, "in_rev-vdW-DF2": {"apart": {"Al(iPr-amd)(CH3)*": "Al to 1 Al and 1 Co; N to 1 Al", "Al(iPr-amd)*": "Al to 2 Al and 2 Co", "CH3*": "C to 1 Al and 2 Co"}, "along_the_path": {"top": {"eV_against_the_top_on_the_structures_mesh": 0.0, "parting_Al1–C2_Å": 2.08, "bonded": "Al to 2 Al and 2 Co; C to 1 Co"}, "after": {"eV_against_the_top_on_the_structures_mesh": -0.48, "parting_Al1–C2_Å": 3.04, "bonded": "Al to 2 Al and 2 Co; C to 2 Co; H to 1 Co"}}, "at_the_top": {"bonds_to_the_slab_Å": {"Al1–Co(s)": [2.36, 2.55], "Al1–Al(s)": [2.82, 2.99], "C2–Co(s)": [2.23]}, "own_bonds_Å": {"Al1–C2": 2.08, "Al1–C10": 2.38, "C6–C10": 1.5, "Al1–N11": 1.95, "C10–N11": 1.34, "N11–C12": 1.46, "C12–C14": 1.53, "C12–C18": 1.53, "Al1–N22": 1.97, "C10–N22": 1.34, "N22–C23": 1.46, "C23–C25": 1.53, "C23–C29": 1.53}, "bader_charge_e": 0.64, "bader_charges_e": {"Al1": 2.13, "C2": -0.67, "C6": 0.02, "C10": 0.98, "N11": -1.34, "C12": 0.39, "C14": 0.02, "C18": 0.02, "N22": -1.36, "C23": 0.36, "C25": 0.02, "C29": 0.02}, "work_function_eV": {"clean": 5.01, "with_it": 3.93}, "d_band_centre_of_the_bonded_atoms_when_clean_eV": -0.72, "largest_move_of_a_slab_atom_Å": 0.28, "wavenumbers_cm-1": "24 32 38 45 71 81 83 102 112 134 146 156 170 180 209 220 241 246 260 268 274 290 317 380 390 403 425 431 467 478 491 530 575 669 674 786 821 865 897 899 916 924 926 1001 1011 1066 1110 1115 1120 1147 1159 1160 1227 1281 1301 1325 1334 1343 1344 1353 1363 1365 1371 1391 1404 1422 1425 1427 1430 1432 1443 1446 1449 1451 1469 1492 2655 2874 2911 2918 2925 2938 2940 2951 2962 2985 2991 2994 2999 3000 3002 3007 3010 3019 3034 3068", "structure_Å": "Al1 0.00 0.00 1.93; C2 -1.80 -0.97 2.29; H3 -2.34 -0.15 2.79; H4 -2.56 -1.72 2.04; H5 -1.19 -1.50 3.05; C6 1.84 0.22 5.34; H7 1.22 0.74 6.08; H8 2.08 -0.77 5.73; H9 2.78 0.78 5.23; C10 1.14 0.12 4.02; N11 0.23 1.01 3.58; C12 -0.23 2.16 4.36; H13 0.55 2.41 5.10; C14 -1.52 1.83 5.10; H15 -1.40 0.94 5.74; H16 -1.83 2.68 5.73; H17 -2.34 1.63 4.38; C18 -0.40 3.38 3.46; H19 0.55 3.65 2.96; H20 -1.15 3.21 2.68; H21 -0.72 4.25 4.05; N22 1.32 -0.85 3.11; C23 2.29 -1.94 3.14; H24 2.39 -2.24 2.06; C25 1.74 -3.18 3.85; H26 2.44 -4.02 3.75; H27 1.59 -2.99 4.93; H28 0.78 -3.49 3.41; C29 3.70 -1.57 3.59; H30 4.40 -2.36 3.26; H31 3.80 -1.48 4.68; H32 4.04 -0.63 3.12; Al(s) -1.55 1.60 -0.07; Al(s) 0.80 -1.76 -0.13; Co(s) 0.77 0.74 -0.18; Co(s) -1.51 -0.89 0.08"}}, "notes": ["Whatever has over nine atoms other than H is in a wider cell than the rest. Each energy is taken against its own cell's clean slab.", "Another path has a saddle in rev-vdW-DF2, at +0.52 eV from this top.", "In RPBE the top lies below the reactants or the products, so the barrier is only the rise to the higher of those."], "run_times": ["a search for a fragment's poses with the learned potential PET-MAD (144 atoms): 2,003 s on 16 vCPUs (Intel Xeon).", "a search for a step's saddles with the learned potential PET-MAD (144 atoms): 3,042 s on 16 vCPUs (Intel Xeon).", "rev-vdW-DF2 search for a saddle and its ends in our DFT code, with the learned potential PET-MAD choosing the steps, 2 runs (144 atoms): 1,425 to 3,086 s each on 16 vCPUs (AMD EPYC, Intel Xeon).", "rev-vdW-DF2 relaxation of a slab in our DFT code (112 atoms): 90 s on 16 vCPUs (AMD EPYC).", "rev-vdW-DF2 single point on a slab in our DFT code, with a search for lower electronic states, 3 runs (112 to 144 atoms): 39 to 3,232 s each on 16 vCPUs (AMD EPYC, Intel Xeon).", "r²SCAN+rVV10 single point on a slab in our DFT code, with a search for lower electronic states, 2 runs (112 to 144 atoms): 229 to 242 s each on 16 vCPUs (AMD EPYC, Intel Xeon).", "optB88-vdW single point on a slab in our DFT code, with a search for lower electronic states, 2 runs (112 to 144 atoms): 59 to 113 s each on 16 vCPUs (AMD EPYC, Intel Xeon).", "RPBE single point on a slab in our DFT code, with a search for lower electronic states, 2 runs (112 to 144 atoms): 37 to 70 s each on 16 vCPUs (AMD EPYC, Intel Xeon).", "searches for saddles and their ends with a learned potential, and not DFT (144 atoms): 32 s on one shared H100.", "rev-vdW-DF2 force constants of an adsorbate by finite differences in our DFT code, 6 runs (144 atoms): 726 to 2,583 s each on 16 vCPUs (AMD EPYC, Intel Xeon)."]}